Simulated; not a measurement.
{"formula": "Nd10OSe14", "space_group": "I4_1/acd", "property": "the band gap in LAK, TASK, mTASK or HLE17, semilocal stand-ins for a hybrid", "method": {"name": "a meta-GGA made for gaps, starting from the crystal as relaxed in r²SCAN+rVV10", "program": "VASP 6.6.1", "settings": {"functional": "LAK"}, "run_in": "LAK", "in_general": "Each meta-GGA is self-consistent on the ground state's structure and magnetic order, without spin–orbit coupling. Against measured gaps, our mean signed errors for s–p semiconductors and for insulators over 4.5 eV were: TASK +0.1 and −0.5 eV, mTASK +0.4 and +0.5, LAK −0.2 and −2.4, HLE17 −0.3 and −1.7, and r²SCAN −0.6 and −2.5. All were low for oxides with empty d shells, and TASK averaged −0.7 in oxides and fluorides. VASP gives the levels, and our own scripts find the band edges. Any check in GPAW calls Libxc through a wrapper of our own for LAK and HLE17, and makes some of its PAW files afresh.", "caveats": ["Our PAW files hold the 4f electrons of Nd in the core, as those of a trivalent ion, so its 4f moments and levels are left out unless a method treats that shell by name."]}, "values": {"band_gap_in_LAK_in_eV": 1.92, "excess_of_the_least_direct_gap_over_the_band_gap_in_LAK_in_eV": 0.03}, "structure": {"origin_choice": 2, "cell": {"a": 15.652, "c": 20.69}, "sites": [["Nd", "16f", 0.1336, 0.3836, 0.125], ["Nd", "32g", 0.0048, 0.1209, 0.8097], ["Nd", "32g", 0.1298, 0.0271, 0.0474], ["O", "8a", 0, 0.25, 0.375], ["Se", "16e", 0.3541, 0, 0.25], ["Se", "32g", 0.0225, 0.1185, 0.5024], ["Se", "32g", 0.0386, 0.0705, 0.1717], ["Se", "32g", 0.1566, 0.0713, 0.9071]], "relaxed_in": "r²SCAN+rVV10", "starting_structure": "a measured one from the Crystallography Open Database"}, "notes_on_the_results": {"notes": ["Band gap in LAK, by VASP, on the structure that r²SCAN+rVV10 gave: 1.92 eV, indirect, from Γ to a point near k = (0, 0, 0.33). At their nearest, the two edges' k-points lie 0.10 Å⁻¹ apart. The least direct gap is 1.94 eV, at Γ. Here k is in the reciprocal axes of the conventional cell.", "Band gap in r²SCAN+rVV10 itself, by our DFT code in the ground state: 1.72 eV, indirect, from Γ to a point near k = (0, 0, 0.33)."]}, "run_times": {"this_calculation": ["VASP, LAK ground state and band-edge search (100 atoms, 4 k-points): 5.2 h on 60 vCPUs (AMD EPYC)."]}}